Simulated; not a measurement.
{"formula": "C6H8CuN6O8", "space_group": "P2_1/c", "property": "Bader charges", "method": {"name": "r²SCAN+rVV10, with Bader's analysis of the density", "program": "our DFT code", "known_error": "In our tests on over 100 crystals, our DFT code's and VASP's mean charges of an element differed by 0.01 e in the median, and by about 0.3 e at most, in perchlorates, where our DFT code's match a calculation with all the electrons."}, "notes": ["Sites are numbered by element in the order of the structure's list, and are given only where an element's atoms differ by 0.05 e or more.", "A Bader charge is not an oxidation state: in a salt it's usually smaller, and in an alloy it also counts how the atoms share the space.", "Our own script averages the atoms' charges, and gives any maximum of the density on a bond between two like atoms of a non-metal or metalloid to those atoms.", "The remaining notes are on the crystal's structure and ground state.", "Without a U, the gap in r²SCAN+rVV10 of a compound with moments on an open d shell can be several times too narrow.", "r²SCAN+rVV10 can choose the wrong magnetic order, or give one to a crystal that really has none."], "caution": "The crystal's structure or ground state is in some doubt; see the notes after the results.", "values": {"mean_charges_e": {"Cu": 1.3, "C": 1.11, "O": -0.9, "N": -0.8, "H": 0.5}, "charges_of_unlike_sites_e": {"C1": 1.48, "C2": 1.49, "C3": 0.37, "O1": -1.21, "O2": -1.22, "O3": -0.57, "O4": -0.57, "N1": -1.31, "N2": -1.29, "N3": 0.19}, "mean_basin_volumes_Å3": {"Cu": 9.4, "C": 6.7, "O": 13.8, "N": 12.3, "H": 2.7}}, "structure": {"cell": {"a": 6.84, "b": 12.2, "c": 6.786, "beta": 115.55}, "sites": [["Cu", "2a", 0, 0, 0], ["C", "4e", 0.1917, 0.1293, 0.7828], ["C", "4e", 0.2141, 0.5762, 0.2439], ["C", "4e", 0.3027, 0.0335, 0.7515], ["O", "4e", 0.0399, 0.1206, 0.8429], ["O", "4e", 0.088, 0.598, 0.3325], ["O", "4e", 0.3923, 0.0358, 0.2635], ["O", "4e", 0.4498, 0.6384, 0.8091], ["N", "4e", 0.2421, 0.2303, 0.7478], ["N", "4e", 0.2546, 0.6568, 0.1362], ["N", "4e", 0.4904, 0.0456, 0.7224], ["H", "4e", 0.1474, 0.2075, 0.2561], ["H", "4e", 0.1871, 0.7311, 0.1338], ["H", "4e", 0.3383, 0.6449, 0.0458], ["H", "4e", 0.3543, 0.2417, 0.6904]], "relaxed_in": "r²SCAN+rVV10", "starting_structure": "a measured one from the Crystallography Open Database"}, "ground_state": {"method": "r²SCAN+rVV10", "program": "our DFT code", "energy_above_hull_meV_per_atom": 306, "magnetic_order": "ferromagnetic", "kind_of_order_is_decided_in_this_method": false}, "notes_on_the_results": {"notes": ["The remaining notes are on the crystal's structure and ground state.", "Its volume ends 5% smaller than in the measured structure from which it began. The calculation leaves out thermal and zero-point expansion.", "The magnetic order is undecided, since the lowest states are too close to rank with confidence."]}, "run_times": {"this_property": ["Our DFT code, r²SCAN+rVV10 single point with Bader charges (58 atoms, 90 k-points, spin-polarised): 2.0 min on 16 vCPUs (Intel Xeon)."]}}